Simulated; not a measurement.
{"formula": "Co2Ga", "space_group": "I4/mmm", "property": "plasma frequency and Fermi velocity", "method": {"name": "r²SCAN", "program": "The DFT code and BoltzTraP2 26.3.1", "known_error": "In our tests on 28 metals, its plasma frequencies missed the measured ones by 13% in the median and were mostly too high, most of all in the magnets Fe and FeSn, at 1.7 and 2.6 times the measured."}, "notes": ["BoltzTraP2 interpolated the bands from 525 irreducible k-points. The sums over the Fermi surface are at 300 K, without spin–orbit coupling. The plasma frequency is Drude's, unscreened. All electrons are taken to have one mean free path λ, which isn't calculated. Correlations that make electrons heavier are left out.", "These are the figures of the magnetic order that is given, and can change much with that order.", "The remaining notes are on the crystal's structure and ground state.", "r²SCAN puts the magnetic metals Cr, Fe and Co too low in energy beside many of their compounds, so one that has been made can seem unstable, most of all where that element is among its competing phases.", "r²SCAN can give a metal moments that are too large, or that the real one lacks, and can choose the wrong order."], "structure": {"cell": {"a": 2.902, "c": 8.36}, "sites": [["Co", "4e", 0, 0, 0.3259], ["Ga", "2a", 0, 0, 0]], "relaxed_in": "r²SCAN", "starting_structure": "a calculated one from the Alexandria database"}, "values": {"plasma_frequency_eV": 6.77, "rms_fermi_velocity_1e5_m_per_s": 5.52, "resistivity_times_mean_free_path_1e-16_ohm_m2": 8.49, "lowest_plasma_frequency_eV": 6.69, "highest_plasma_frequency_eV": 6.93, "resistivity_times_mean_free_path_along_best_axis_1e-16_ohm_m2": 7.9, "resistivity_times_mean_free_path_along_worst_axis_1e-16_ohm_m2": 10.0, "spin_polarisation_of_current_percent": 78}, "ground_state": {"method": "r²SCAN", "program": "dft", "energy_above_hull_meV_per_atom": 59, "magnetic_order": "ferromagnetic"}, "notes_on_the_results": {"notes": ["The plasma frequency is 6.69 eV in the ab plane and 6.93 along c, with a root mean square of 6.77.", "The resistivity times λ is 7.90 × 10⁻¹⁶ Ω m² in the ab plane and 10.0 along c, with a harmonic mean of 8.49.", "The mean plasma frequency is 6.39 eV for the majority spin and 2.26 eV for the minority spin, which add in squares. In these sums the two spins have 0.14 and 0.53 states per eV and atom, with root-mean-square velocities of 11.2 and 2.07 × 10⁵ m/s. With one relaxation time, the current's spin polarisation is 78%, in favour of the majority spin."]}, "run_times": {"this_property": ["r²SCAN single point with band energies, 2 runs (3 atoms, 6,561 k-points, spin-polarised): 25 s (bands at 187 k-points) and 27 s (bands at 320 k-points) on 4 vCPUs (AMD EPYC).", "r²SCAN single point with band energies (3 atoms, 6,561 k-points, bands at 525 k-points, spin-polarised): 9 s on 16 vCPUs (AMD EPYC).", "BoltzTraP2, band interpolation and Boltzmann transport, 2 runs (3 atoms, 6 bands): 16 s (525 irreducible k-points) and 17 s (187 irreducible k-points) on 4 vCPUs (Intel Xeon).", "Together these used 8.1 vCPU-minutes."]}}